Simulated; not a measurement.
{"formula": "MgCd4Te5", "space_group": "I-4m2", "property": "Seebeck coefficient against doping and temperature", "of": {"carriers": "holes"}, "method": {"name": "Boltzmann equation at a constant relaxation time, on r²SCAN's bands with spin–orbit coupling and without rVV10", "program": "The DFT code and BoltzTraP2 26.3.1", "known_error": "In our only tests with gaps over 1 eV in r²SCAN, on three oxides and TiCoSb, whose gaps reach 2.2 eV, it fell short of all 14 measured coefficients, typically by a third. Our checks add no k-points between the lines that a note describes, so a value can occasionally be off by several times what they show, above all where many bands cross near an edge, as in a supercell."}, "notes": ["Each mass is that of one parabolic band with as many holes and the same conductivity or Seebeck coefficient.", "The values without an axis are for grains of all orientations side by side.", "While one sign of carrier conducts, the coefficient depends on how the relaxation time changes with energy, and not on its length. The second set of values has scattering in proportion to the density of states, which in doped crystals missed measurements by more, nearly always falling short, and sometimes had the wrong sign.", "The highest power factor is sought among the dopings of 10¹⁷ to 10²¹ per cm³ that give the coefficient the carriers' own sign, and leave the Fermi level within 0.5 eV of the gap.", "Doping only moves the Fermi level in the static crystal's bands, which is crude at 10²¹ per cm³. Phonon drag and polarons are left out, and whether the crystal can be so doped or so heated isn't calculated.", "The remaining notes are on the crystal's structure and ground state.", "The gap in r²SCAN+rVV10 is typically 20 to 30% too narrow, by our tests.", "With spin–orbit coupling a gap in r²SCAN+rVV10 is usually too narrow, so it needn't be nearer the real one than the gap without."], "structure": {"cell": {"a": 4.602, "c": 32.477}, "sites": [["Mg", "2a", 0, 0, 0], ["Cd", "4e", 0, 0, 0.1997], ["Cd", "4e", 0, 0, 0.4009], ["Te", "2c", 0, 0.5, 0.25], ["Te", "4f", 0, 0.5, 0.0484], ["Te", "4f", 0, 0.5, 0.6494]], "relaxed_in": "r²SCAN+rVV10", "starting_structure": "a calculated one, made by putting other elements into a structure from the Materials Project or the Crystallography Open Database and relaxing it with the learned potential PET-OMat"}, "values": {"net_doping_per_cm3": [1e+18, 1e+19, 1e+20, 1e+21], "seebeck_coefficient_microvolt_per_K": {"300 K": [482, 288, 115, 30], "600 K": [574, 377, 190, 62], "900 K": [631, 434, 243, 93]}, "seebeck_coefficient_with_scattering_by_density_of_states_microvolt_per_K": {"300 K": [411, 224, 74, 10], "600 K": [515, 319, 139, 23], "900 K": [557, 373, 184, 40]}, "seebeck_coefficient_by_axis_microvolt_per_K": {"a": {"300 K": [486, 293, 124, 29], "600 K": [584, 387, 199, 61], "900 K": [638, 441, 248, 92]}, "c": {"300 K": [474, 277, 91, 30], "600 K": [546, 348, 158, 68], "900 K": [606, 410, 222, 96]}}, "conductivity_over_relaxation_time_1e18_per_ohm_m_s": {"300 K": [0.043, 0.42, 3.9, 28], "600 K": [0.037, 0.37, 3.5, 27], "900 K": [0.033, 0.33, 3.2, 26]}, "conductivity_over_relaxation_time_by_axis_1e18_per_ohm_m_s": {"a": {"300 K": [0.045, 0.45, 4.3, 34], "600 K": [0.042, 0.42, 4.0, 33], "900 K": [0.039, 0.39, 3.8, 31]}, "c": {"300 K": [0.038, 0.38, 3.3, 17], "600 K": [0.029, 0.28, 2.4, 16], "900 K": [0.022, 0.22, 2.0, 15]}}, "undoped_seebeck_coefficient_microvolt_per_K": {"600 K": -742, "900 K": -501}, "undoped_seebeck_coefficient_with_scattering_by_density_of_states_microvolt_per_K": {"600 K": -1057, "900 K": -704}, "undoped_seebeck_coefficient_by_axis_microvolt_per_K": {"a": {"600 K": -709, "900 K": -468}, "c": {"600 K": -816, "900 K": -576}}, "undoped_conductivity_over_relaxation_time_1e18_per_ohm_m_s": {"600 K": 1.7e-05, "900 K": 0.0018}, "undoped_conductivity_over_relaxation_time_by_axis_1e18_per_ohm_m_s": {"a": {"600 K": 1.7e-05, "900 K": 0.0019}, "c": {"600 K": 1.6e-05, "900 K": 0.0016}}, "undoped_carriers_of_each_sign_per_cm3": {"600 K": 70000000000000.0, "900 K": 8300000000000000.0}, "fermi_level_below_the_valence_band_top_eV": {"300 K": [-0.07, -0.01, 0.08, 0.33], "600 K": [-0.21, -0.09, 0.05, 0.32], "900 K": [-0.38, -0.2, 0.0, 0.3]}, "conductivity_mass_in_electron_masses": {"300 K": [0.66, 0.66, 0.72, 1.0], "600 K": [0.75, 0.76, 0.8, 1.0], "900 K": [0.85, 0.85, 0.88, 1.1]}, "seebeck_mass_in_electron_masses": {"300 K": [0.92, 0.93, 0.92, 0.99], "600 K": [0.94, 0.94, 0.94, 1.1], "900 K": [0.97, 0.98, 0.99, 1.1]}, "highest_power_factor_over_relaxation_time_1e10_W_per_m_K2_s": {"300 K": 5.5, "600 K": 13, "900 K": 24}, "doping_at_that_power_factor_per_cm3": {"300 K": 6e+19, "600 K": 2e+20, "900 K": 5e+20}, "seebeck_coefficient_at_that_power_factor_microvolt_per_K": {"300 K": 149, "600 K": 142, "900 K": 135}, "gap_of_these_bands_eV": 1.26}, "ground_state": {"method": "r²SCAN+rVV10", "program": "dft", "energy_above_hull_meV_per_atom": 1, "magnetic_order": "none"}, "notes_on_the_results": {"notes": ["The bands have a gap of 1.26 eV, against a gap of 1.52 eV without spin–orbit coupling.", "The sums count the calculated bands' states within 1.2 eV of the band edges, with BoltzTraP2's limit on the Fermi function's argument (fd._FD_XMAX) set to 60. For the second set, our script finds the mean squared velocity at each energy in bins of 0.005 meV, on up to eight randomly shifted k-meshes.", "BoltzTraP2 interpolated the bands from 274 k-points that symmetry leaves distinct, and misses further points near the edges by about 1 meV. The crystal's lattice planes lie up to 16.2 Å apart, so each k-point near a band edge was put on a line of 16 across the zone, at right angles to those planes. As a check, the sums were repeated with lines of half as many, and with a Fourier series that is smoother from one line to the next, each time with other random shifts. That changes the given tables of Seebeck coefficients and conductivities by 3% or less, with a coefficient's size taken as at least 86 μV/K and at most 500.", "At 900 K and light doping, the undoped crystal's own electrons and holes shrink the second set's values. Those values then hang on the gap.", "The undoped values hang on the gap, and the coefficient above all on the assumption that electrons and holes have the same relaxation time. At 600 and 900 K they hold only for a perfect crystal, since a real one's defects can outnumber so few carriers. At 300 K so few carriers cross the gap that they aren't given."]}, "run_times": {"this_property": ["r²SCAN single point, 2 runs (10 atoms): 7 s (25 k-points) and 15 s (128 k-points) on 4 vCPUs (Intel Xeon Platinum 8488C).", "r²SCAN single point with band energies, 2 runs (10 atoms, 25 k-points): 10 s (bands at 3 k-points) and 24 s (bands at 49 k-points) on 4 vCPUs.", "r²SCAN+SOC single point with band energies, 4 runs (10 atoms, 25 k-points): from 14 s (bands at 21 k-points) to 34 s (bands at 53 k-points) on 16 vCPUs (AMD EPYC), summing to 89 s.", "r²SCAN+SOC single point with band energies (10 atoms, 25 k-points, bands at 184 k-points): 3.4 min on 16 vCPUs (Intel Xeon).", "BoltzTraP2, band interpolation and Boltzmann transport, 3 runs (10 atoms, 16 bands): from 16 s (175 irreducible k-points) to 20 s (274 irreducible k-points) on 4 vCPUs (Intel Xeon), summing to 55 s.", "Together these used 86 vCPU-minutes."]}}